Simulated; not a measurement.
{"material": "a (110) superlattice of perovskite CaTiO₃ and CaZrO₃, with 1 and 1 planes of cations in turn, stress-free", "wanted": "its permittivity, soft modes and gap, as a capacitor's dielectric", "series": ["a (hkl) superlattice of perovskite CaTiO₃ and CaZrO₃, with 1 and 1 planes of cations in turn, stress-free: the layers' plane changes", "a (110) superlattice of perovskite CaTiO₃ and another oxide, with 1 and 1 planes of cations in turn, stress-free: that oxide changes"], "method": "Plane-wave PAW DFT in VASP 6.6.1 (a patched build, r10), at 0 K and without spin, in a neutral periodic cell, Ca₈Ti₄Zr₄O₂₄. It has a cutoff of 600 eV, mostly the GW potentials, a correction for Pulay stress, and 8 k-points, moved a quarter of a step off Γ. The learned potential PET-MAD searched for distortions from 34 shaken starts, and PBEsol relaxed its lowest 3 minima and went on from the lowest. Each functional relaxed the atoms and the lattice itself, and went on downhill wherever a vibration at Γ was unstable, alone or with a strain, whose stiffness was taken from the learned potential. So only distortions with this cell's period were tried. PBEsol then relaxed the cell again from forms in which some or all of its oppositely polarised chains of octahedra were made parallel. None ended in another form of this phase that was clearly lower. Force constants are by central differences: along all 117 directions in PBEsol, and along the soft and polar ones (15 in r²SCAN+rVV10 and 16 in the LDA) in the others, with PBEsol's between the rest. Optical permittivities and Born charges are by perturbation theory, which VASP doesn't have for meta-GGAs. So each permittivity that is labelled r²SCAN+rVV10 has that functional's structure and forces, but PBEsol's optical part and Born charges on that structure. For fields of 1 MV/cm, the atoms are relaxed at fixed strain under the field's forces on their zero-field Born charges, with the symmetry that the field leaves. Gaps are on a finer mesh through Γ. A hybrid's is for the r²SCAN+rVV10 structure, as PBEsol's gap there plus the hybrid's change from it on a coarse mesh. The dielectric-dependent hybrid is PBE0 with its share of exact exchange set to 1 over PBEsol's mean optical permittivity there.", "definitions": "Permittivities are relative and at fixed strain, for one domain with classical ions at 0 K, and have no part from moving walls, hopping defects or carriers. a, b and c are the conventional axes of the ideal perovskite structure, as this cell deforms them. Where it shears them, values along a, b and c are along the three perpendicular directions that lie nearest to them. A mean is a third of the trace. A numerical range is for every force constant being 0.1 eV/Å² stiffer or softer, and a permittivity is given as over a value where a direction that carries a dipole is too flat to resolve. The permittivity between two fields is the change in electric displacement over the change in field, each applied to the relaxed cell. An axis's soft mode is the lowest transverse vibration that gives at least a tenth of the ions' permittivity along it, or else the one that gives most. Where several give about a tenth, a slight change in the forces can change which that is. A negative frequency is an imaginary one. A polar distortion is one that allows a polarisation which the ions on their ideal sites wouldn't, and may be only a dopant's off-centring. Shifts are from the nearest ideal sites, less the anions' mean shift. Their polarisation has no part from the electrons, and includes that of the atoms that move around a dopant or vacancy, which isn't ferroelectricity. Space groups hold within 0.012 Å, and coordinations are Hoppe's effective ones. A cell's framework is the bonds of the cations on Ti's sites, up to 1.3 times each one's mean length. The cell counts as its phase while it keeps most of the ideal framework's bonds, gains few others, and keeps roughly its shape, so it may be tilted, distorted, or rebuilt around a dopant.", "known_errors": ["Against measurements, where the first method is judged by marks that were set beforehand. In these checks alone, a cell with any polar distortion counts as having a 1/ε of 0, since none of the measured crystals is ferroelectric.", "1/ε of titanates and KTaO₃ at room temperature, in r²SCAN+rVV10, PBEsol and the LDA: 5 values are off by a mean 46%, 61% and 32%, or with signs −43%, −61% and −12% (mark 20%). That misses. Scored again afterwards, with each polar cell's own permittivity: 5 values are off by a mean 36%, 42% and 32%, or with signs −33%, −41% and −12%.", "1/ε of rutile, titanates and BaZrO₃ under 50 K, in r²SCAN+rVV10, PBEsol and the LDA: 6 values are off by a mean 32%, 49% and 31%, or with signs −27%, −49% and −2.7% (mark 20%). That misses.", "1/ε between undoped oxides or their axes, in r²SCAN+rVV10, PBEsol and the LDA: 20 changes are off by 23%, 24% and 26% of their mean size (mark 50%); the sign is right in 20, 20 and 20 of 20 (mark 80%). That passes. Scored again afterwards, with each polar cell's own permittivity: 20 changes are off by 24%, 26% and 26% of their mean size; the sign is right in 20, 19 and 20 of 20.", "Whether a crystal, alloy or strained film is ferroelectric when cold, in r²SCAN+rVV10, PBEsol and the LDA: it's right in 17, 15 and 17 of 19 (mark 80%). That passes.", "SrTiO₃'s permittivity between ±1 MV/cm at room temperature, from a fit that is probably extrapolated, and which of two directions in rutile a field lowers more, in r²SCAN+rVV10, PBEsol and the LDA: 1 value is off by 39%, 54% and 17%, or with signs 39%, 54% and 17% (mark 30%); the sign is right in 1, 1 and 1 of 1 (mark 100%). That misses.", "Undoped oxides' soft modes at room temperature, in r²SCAN+rVV10, PBEsol and the LDA: 11 values are off by a mean 17%, 27% and 15%, or with signs −14%, −27% and −9% (mark 15%). That misses.", "Undoped oxides' lattice constants at room temperature, in r²SCAN+rVV10, PBEsol and the LDA: 12 values are off by a mean 0.2%, 0.3% and 1.2%, or with signs −0.2%, −0.3% and −1.2% (mark 0.5%). That passes.", "Undoped oxides' optical permittivity, which for the first method is PBEsol's on its structure, in r²SCAN+rVV10, PBEsol and the LDA: 7 values are off by a mean 15%, 16% and 15%, or with signs 15%, 16% and 15% (mark 10%). That misses.", "Undoped oxides' gaps, mostly optical ones, in HSE06, the dielectric-dependent hybrid, r²SCAN+rVV10, PBEsol and the LDA: 18 values are off by a mean 8%, 6%, 29%, 42% and 40%, or with signs −2.6%, 3.0%, −29%, −42% and −40% (mark 10%); 11 changes are off by 38%, 20%, 38%, 48% and 43% of their mean size (mark 50%); the sign is right in 10, 11, 10, 9 and 10 of 11 (mark 80%). That passes.", "No superlattice has a check against measurements.", "Undoped CaTiO₃'s permittivity in r²SCAN+rVV10 is about 290 to 590 along its axes, against a measured 170 at room temperature (quoted by Železný and others).", "A ferroelectric cell's permittivity is that of one frozen domain. So a dopant or strain that makes it more polar can lower it here, and yet raise it at room temperature, by bringing the Curie point nearer. No such permittivity has a check against measurements.", "A finer k-mesh moved a soft mode's force constant by up to 0.1 eV/Å² in rutile, anatase and SrTiO₃, which is about 3% of a permittivity of 100, and 30% of one of 1,000. Equivalent axes can differ by as much. Four cases were repeated whole on finer meshes, which moved their gaps by under 1%.", "In the first 63 repeats in Quantum ESPRESSO, with other potentials, PBEsol's 1/ε differed by a median 3%. Soft crystals differed more: KTaO₃'s permittivity was about 330 here and 2,500 there, and BaO's 109 and 75.", "The learned potential slightly favours polar forms. Of the first 135 cells that were searched again from another seed, two ended lower, by 1 and 4 meV per formula unit. "], "static_permittivity_normal_to_the_layers": {"r²SCAN+rVV10": 36.8, "PBEsol": 38.7, "LDA": 35.0}, "static_permittivity_along_a_b_c": {"r²SCAN+rVV10": [38.6, 37.3, 26.3], "PBEsol": [40.4, 39.6, 27.9], "LDA": [36.6, 35.1, 26.6]}, "mean_static_permittivity": {"r²SCAN+rVV10": 34.1, "PBEsol": 35.9, "LDA": 32.8}, "principal_static_permittivities": {"r²SCAN+rVV10": [26.3, 36.6, 39.3], "PBEsol": [27.9, 38.6, 41.3], "LDA": [26.6, 34.7, 37.0]}, "optical_permittivity_along_a_b_c": {"PBEsol on the r²SCAN+rVV10 structure": [5.16, 5.21, 4.86], "PBEsol": [5.14, 5.2, 4.84], "LDA": [5.19, 5.25, 4.91]}, "normal to the layers": {"static_permittivity's_numerical_range": {"r²SCAN+rVV10": [36.2, 37.4], "PBEsol": [38.0, 39.4], "LDA": [34.4, 35.6]}, "permittivity_between_fields_of_±1_MV_per_cm": {"r²SCAN+rVV10": 36.7, "PBEsol": 38.7, "LDA": 35.0}, "polarisation_gained_in_each_field_uC_per_cm2": {"r²SCAN+rVV10": [3.16, 3.16], "PBEsol": [3.34, 3.34], "LDA": [3.01, 3.01]}, "energy_stored_in_each_field_J_per_cm3": {"r²SCAN+rVV10": [1.58, 1.58], "PBEsol": [1.66, 1.66], "LDA": [1.5, 1.5]}}, "soft_mode_along_a_b_c_per_cm": {"r²SCAN+rVV10": [147, 204, 131], "PBEsol": [196, 225, 125], "LDA": [205, 205, 129]}, "its_share_of_the_ions'_permittivity": {"r²SCAN+rVV10": [0.15, 0.13, 0.17], "PBEsol": [0.5, 0.48, 0.2], "LDA": [0.4, 0.11, 0.19]}, "the_cell's_lowest_and_highest_optical_vibration_per_cm": {"PBEsol": [83, 782]}, "gap_eV": {"r²SCAN+rVV10": 3.75, "PBEsol": 3.31, "LDA": 3.29, "HSE06": 4.99, "dielectric-dependent hybrid": 5.23}, "dielectric-dependent_hybrid's_share_of_exact_exchange": 0.197, "space_group": {"r²SCAN+rVV10": "P2_1/c", "PBEsol": "P2_1/c", "LDA": "P2_1/c"}, "a_b_c_A": {"r²SCAN+rVV10": [3.897, 3.893, 3.976], "PBEsol": [3.889, 3.884, 3.975], "LDA": [3.855, 3.85, 3.923]}, "angles_deg": {"r²SCAN+rVV10": [90.0, 90.0, 91.6], "PBEsol": [90.0, 90.0, 91.6], "LDA": [90.0, 90.0, 91.7]}, "volume_per_formula_unit_A3": {"r²SCAN+rVV10": 60.28, "PBEsol": 60.01, "LDA": 58.2}, "mean_polar_shift_of_Ti_along_a_b_c_A": {"r²SCAN+rVV10": [0.0, 0.0, 0.0], "PBEsol": [0.0, 0.0, 0.0], "LDA": [0.0, 0.0, 0.0]}, "mean_angle_at_the_anions_that_join_octahedra_deg": {"r²SCAN+rVV10": 148.1, "PBEsol": 147.8, "LDA": 147.2}, "what_explains_them_in_r²SCAN+rVV10": {"by_element": {"Ca": {"mean_bond_A": 2.433, "shortest_bond_A": 2.297, "coordination": 6.6, "largest_shift_A": 0.32, "mean_PBEsol_born_charge_along_a_b_c_e": [2.41, 2.47, 2.43]}, "Zr": {"mean_bond_A": 2.083, "shortest_bond_A": 2.069, "coordination": 6.0, "largest_shift_A": 0.03, "mean_PBEsol_born_charge_along_a_b_c_e": [6.26, 6.14, 5.79]}, "Ti": {"mean_bond_A": 1.932, "shortest_bond_A": 1.812, "coordination": 5.1, "largest_shift_A": 0.14, "mean_PBEsol_born_charge_along_a_b_c_e": [5.85, 6.0, 5.02]}, "O": {"largest_shift_A": 0.62, "mean_PBEsol_born_charge_along_a_b_c_e": [-2.82, -2.85, -2.61]}}, "framework's_bonds": {"ideal": 48, "lost": 0, "new": 0}, "valence_edge": {"over_the_mean_potential_at_the_oxygen_cores_eV": 121.58, "elements'_shares": {"O": 0.95}}, "conduction_edge": {"over_the_mean_potential_at_the_oxygen_cores_eV": 125.33, "elements'_shares": {"Ti": 0.77, "Zr": 0.15}}}, "changes": {"from": "perovskite CaTiO₃, stress-free", "1000 over the mean static permittivity": {"r²SCAN+rVV10": 27.3, "PBEsol": 27.6, "LDA": 25.3, "methods_agree_on_the_sign": "yes", "note": "In PBEsol this change is only an estimate, since a direction in the cell that it's compared with is too flat to resolve. With a force constant of 0.02 eV/Å² there, 1000 over that cell's permittivity is 0.2, but it could be from 0 to 0.9."}, "the gap, in eV": {"r²SCAN+rVV10": 0.91, "PBEsol": 0.88, "LDA": 0.87, "HSE06": 1.02, "dielectric-dependent hybrid": 1.37, "methods_agree_on_the_sign": "yes"}}, "r²SCAN+rVV10_structure": {"cell_A": [[7.792, -0.107, 0.0], [-0.107, 7.785, 0.0], [0.0, 0.0, 7.951]], "fractional_positions": {"Ca": "0.0200 0.9666 0.0097; 0.9800 0.0334 0.4903; 0.0336 0.4883 0.9916; 0.9664 0.5117 0.5084; 0.5336 0.9883 0.0084; 0.4664 0.0117 0.4916; 0.5200 0.4666 0.9903; 0.4800 0.5334 0.5097", "Zr": "0.2513 0.2538 0.2479; 0.2487 0.2462 0.7479; 0.7487 0.7462 0.2521; 0.7513 0.7538 0.7521", "Ti": "0.2441 0.7421 0.2644; 0.2559 0.7579 0.7644; 0.7559 0.2579 0.2356; 0.7441 0.2421 0.7356", "O": "0.1827 0.2170 0.9985; 0.9936 0.2928 0.3102; 0.2039 0.9899 0.2899; 0.3173 0.2830 0.4985; 0.9907 0.2930 0.7040; 0.2065 0.9897 0.6853; 0.2854 0.8162 0.9833; 0.0064 0.7072 0.1898; 0.2935 0.5103 0.1853; 0.2146 0.6838 0.4833; 0.0093 0.7070 0.7960; 0.2961 0.5101 0.7899; 0.7854 0.3162 0.0167; 0.5093 0.2070 0.2040; 0.7961 0.0101 0.2101; 0.7146 0.1838 0.5167; 0.5064 0.2072 0.8102; 0.7935 0.0103 0.8147; 0.6827 0.7170 0.0015; 0.4907 0.7930 0.2960; 0.7065 0.4897 0.3147; 0.8173 0.7830 0.5015; 0.4936 0.7928 0.6898; 0.7039 0.4899 0.7101"}}, "run_times": ["a search with the learned potential PET-MAD, 3 runs (20 to 40 atoms): 64 to 151 s each on 16 vCPUs (AMD EPYC, Intel Xeon).", "PBEsol relaxation in VASP, 6 runs (40 atoms): 237 to 968 s each on 32 vCPUs (AMD EPYC, Intel Xeon).", "PBEsol forces on displaced atoms in VASP, 4 runs (40 atoms): 1,137 to 2,204 s each on 32 vCPUs (AMD EPYC).", "r²SCAN+rVV10 relaxation in VASP (40 atoms): 1,126 s on 32 vCPUs (Intel Xeon).", "PBEsol permittivity and Born charges by perturbation theory in VASP, 2 runs (40 atoms): 1,277 to 1,718 s each on 32 vCPUs (AMD EPYC).", "r²SCAN+rVV10 forces on displaced atoms in VASP, 4 runs (40 atoms): 884 to 1,294 s each on 32 vCPUs (AMD EPYC).", "r²SCAN+rVV10 relaxation under constant forces in VASP (40 atoms): 933 s on 32 vCPUs (Intel Xeon).", "PBEsol relaxation under constant forces in VASP (40 atoms): 392 s on 32 vCPUs (AMD EPYC).", "LDA relaxation in VASP (40 atoms): 398 s on 32 vCPUs (AMD EPYC).", "LDA forces on displaced atoms in VASP, 2 runs (40 atoms): 229 to 1,405 s each on 32 vCPUs (AMD EPYC, Intel Xeon).", "LDA permittivity and Born charges by perturbation theory in VASP (40 atoms): 3,504 s on 32 vCPUs (Intel Xeon).", "LDA relaxation under constant forces in VASP (40 atoms): 221 s on 32 vCPUs (AMD EPYC).", "r²SCAN+rVV10 levels on a fine mesh in VASP (40 atoms): 779 s on 32 vCPUs (Intel Xeon).", "PBEsol levels on a fine mesh in VASP, 2 runs (40 atoms): 518 to 552 s each on 32 vCPUs (AMD EPYC).", "LDA levels on a fine mesh in VASP (40 atoms): 342 s on 32 vCPUs (AMD EPYC).", "HSE06 single point in VASP, 3 runs (20 to 40 atoms): 455 to 836 s each on 32 vCPUs (AMD EPYC, Intel Xeon).", "dielectric-dependent hybrid single point in VASP (40 atoms): 831 s on 32 vCPUs (AMD EPYC).", "PBEsol relaxation in VASP, 4 runs (20 atoms): 86 to 145 s each on 16 vCPUs (AMD EPYC, Intel Xeon).", "PBEsol forces on displaced atoms in VASP, 4 runs (20 atoms): 560 to 636 s each on 16 vCPUs (AMD EPYC).", "r²SCAN+rVV10 relaxation in VASP, 2 runs (20 atoms): 630 to 686 s each on 16 vCPUs (AMD EPYC).", "PBEsol permittivity and Born charges by perturbation theory in VASP, 2 runs (20 atoms): 764 to 872 s each on 16 vCPUs (AMD EPYC).", "r²SCAN+rVV10 forces on displaced atoms in VASP, 5 runs (20 atoms): 498 to 1,066 s each on 16 vCPUs (AMD EPYC, Intel Xeon).", "LDA relaxation in VASP, 2 runs (20 atoms): 141 to 154 s each on 16 vCPUs (AMD EPYC).", "LDA forces on displaced atoms in VASP, 3 runs (20 atoms): 151 to 623 s each on 16 vCPUs (AMD EPYC).", "PBEsol levels on a fine mesh in VASP, 2 runs (20 atoms): 107 to 126 s each on 16 vCPUs (AMD EPYC, Intel Xeon)."]}